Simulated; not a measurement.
{"formula": "TmMn12", "space_group": "I-4m2", "property": "orbital make-up of the electronic states", "method": {"name": "r²SCAN, with Löwdin's projections of the states", "program": "our DFT code", "known_error": "In our tests on 61 crystals, our DFT code and VASP agreed within 0.05 eV on a centre and 1 point on a share nine times in ten, but another choice of orbitals often changes a share by 10 to 60% of itself, and typically moves a centre by 0.1 eV, or by 0.3 for an early metal's d and 0.7 for a metal's p."}, "notes": ["Our DFT code projects the states on free atoms' orbitals, made orthogonal by Löwdin's method, and our own script averages over energy, so counts and shares are approximate.", "A shell's centre is the mean energy of the middle 80% of its filled states, over all its element's atoms, and its marks are the means around their 10% and 90% points. Its count includes its share of the bonds, so a formally empty shell has one too.", "Energies are from the Fermi level, and states are counted down to −12 eV, or −17 for Tm 5d. A shell may have gaps between its marks, so its centre is a mean and needn't be a level. Weight in a distant band can pull a mark far out, and the centre too.", "Densities of states are of both spins, and are converged to about 5%, except beside narrow peaks and in dips. Those at the Fermi level are averaged over about 0.1 eV, so beside a steep edge they take in its tail.", "The rest of the states lies in shells that aren't named, such as most elements' outer s, or in no orbital, as between the atoms. Most metals' empty p shells aren't projected on, so their neighbours' counts and shares take in part of that weight.", "The d shell of Tm is wide enough to take in part of the neighbours' states, so its weight in the filled states and at the Fermi level can be too high.", "The remaining notes are on the crystal's structure and ground state.", "Tm is calculated as trivalent, with its 4f electrons held in the core, so their moment and levels are left out. Its PAW file is pslibrary's, regenerated with an added f projector that was set by agreement with VASP.", "A non-collinear magnetic order, of which none was calculated, may be lower.", "r²SCAN can give a metal moments that are too large, or that the real one lacks, and can choose the wrong order.", "r²SCAN's large moments on Mn made several metals' volumes over 5% too large in our tests."], "caution": "The crystal's structure or ground state is in some doubt; see the notes after the results.", "values": {"filled_shells": {"Tm 5d": {"electrons_per_atom": 2.4, "centre_eV": -2.32, "lower_mark_eV": -4.9, "upper_mark_eV": -0.5}, "Mn 3d": {"electrons_per_atom": 5.6, "centre_eV": -3.38, "lower_mark_eV": -4.6, "upper_mark_eV": -1.4}}, "states_at_the_fermi_level_per_eV_per_atom": 0.34, "mean_states_per_eV_per_atom_in_ranges_from_the_fermi_level": {"−1.5 to 0 eV": 0.65, "−0.3 to 0 eV": 0.4, "0 to 0.3 eV": 0.68, "0 to 1.5 eV": 1.28}, "shares_at_the_fermi_level_percent": {"Mn 3d": 71, "Tm 5d": 10, "the rest": 19}, "states_at_the_fermi_level_per_eV_per_atom_of_its_element": {"Tm 5d": 0.45, "Mn 3d": 0.26}}, "structure": {"cell": {"a": 9.02, "c": 5.023}, "sites": [["Tm", "2a", 0, 0, 0], ["Mn", "8h", 0.2465, 0.7465, 0.25], ["Mn", "8i", 0.222, 0, 0.5274], ["Mn", "8i", 0.3513, 0, 0.0354]], "relaxed_in": "r²SCAN", "starting_structure": "a calculated one from the Materials Project"}, "ground_state": {"method": "r²SCAN", "program": "our DFT code", "energy_above_hull_meV_per_atom": 18, "magnetic_order_without_4f_moments": "antiferromagnetic", "kind_of_order_is_decided_in_this_method": false}, "notes_on_the_results": {"notes": ["Within 1.5 eV of the Fermi level the density of states, per eV and atom and averaged over about 0.1 eV, is highest (2.27) at +0.60 eV. Within 1.5 eV of the Fermi level it is lowest (0.34) at the Fermi level.", "The remaining notes are on the crystal's structure and ground state.", "The crystal's relaxation began in space group I4/mmm with 13 atoms in the primitive cell, and didn't keep that symmetry.", "The magnetic order is undecided, since the runs disagree on how the lowest states rank.", "Against the structure on which the magnetic orders were first compared, the lowest one's relaxation strains the crystal by up to 1.9% and shifts atoms by up to 0.18 Å."]}, "run_times": {"this_property": ["Our DFT code, r²SCAN single point with density of states (26 atoms, 112 k-points, 832-point k-mesh for the density of states, spin-polarised): 3.7 min on 16 vCPUs (AMD EPYC)."]}}